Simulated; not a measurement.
{"formula": "La3Pd3Ge8", "space_group": "C2/m", "property": "plasma frequency and Fermi velocity", "method": {"name": "r²SCAN", "program": "The DFT code and BoltzTraP2 26.3.1", "known_error": "In our tests on 28 metals, its plasma frequencies missed the measured ones by 13% in the median and were mostly too high, most of all in the magnets Fe and FeSn, at 1.7 and 2.6 times the measured."}, "notes": ["BoltzTraP2 interpolated the bands from 12110 irreducible k-points. The sums over the Fermi surface are at 300 K, without spin–orbit coupling. The plasma frequency is Drude's, unscreened. All electrons are taken to have one mean free path λ, which isn't calculated. Correlations that make electrons heavier are left out."], "structure": {"cell": {"a": 16.906, "b": 4.305, "c": 8.858, "beta": 114.15}, "sites": [["La", "2a", 0, 0, 0], ["La", "4i", 0.284, 0, 0.3153], ["Pd", "2c", 0, 0, 0.5], ["Pd", "4i", 0.3579, 0, 0.0083], ["Ge", "4i", 0.119, 0, 0.4077], ["Ge", "4i", 0.1873, 0, 0.9072], ["Ge", "4i", 0.3723, 0, 0.741], ["Ge", "4i", 0.4801, 0, 0.3023]], "relaxed_in": "r²SCAN", "starting_structure": "a calculated one from the Alexandria database"}, "values": {"plasma_frequency_eV": 3.12, "rms_fermi_velocity_1e5_m_per_s": 4.72, "resistivity_times_mean_free_path_1e-16_ohm_m2": 25.6, "lowest_plasma_frequency_eV": 2.5, "highest_plasma_frequency_eV": 3.75, "resistivity_times_mean_free_path_along_best_axis_1e-16_ohm_m2": 19.1, "resistivity_times_mean_free_path_along_worst_axis_1e-16_ohm_m2": 37.6}, "ground_state": {"method": "r²SCAN", "program": "dft", "energy_above_hull_meV_per_atom": 109, "magnetic_order": "none"}, "notes_on_the_results": {"notes": ["The plasma frequency is 3.75 eV along b, 3.00 at 10° from c and 2.50 at 10° from the normal to the bc plane, with a root mean square of 3.12. On their own k-mesh, these sums have 0.35 states per eV and atom at the Fermi level.", "The resistivity times λ is 19.1 × 10⁻¹⁶ Ω m² along b, 26.1 at 5° from c and 37.6 at 5° from the normal to the bc plane, with a harmonic mean of 25.6."]}, "run_times": {"this_property": ["r²SCAN single point with band energies, 24 runs (14 atoms, 200 k-points): from 49 s (bands at 701 k-points) to 4.5 min (bands at 1,090 k-points) on 16 vCPUs (Intel Xeon), summing to 41 min.", "BoltzTraP2, band interpolation and Boltzmann transport, 4 runs (14 atoms, 6 bands): from 2 s (86 irreducible k-points) to 8 s (1,403 irreducible k-points) on 4 vCPUs (AMD EPYC), summing to 16 s.", "BoltzTraP2, band interpolation and Boltzmann transport, 2 runs (14 atoms, 6 bands): 37 s (4,361 irreducible k-points) and 8.2 min (12,110 irreducible k-points) on 32 vCPUs.", "Together these used 16 vCPU-hours."]}}